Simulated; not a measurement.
{"formula": "SrCu4As3", "space_group": "P4/mmm", "property": "orbital make-up of the electronic states", "method": {"name": "r²SCAN, with Löwdin's projections of the states", "program": "our DFT code", "known_error": "In our tests on 61 crystals, our DFT code and VASP agreed within 0.05 eV on a centre and 1 point on a share nine times in ten, but another choice of orbitals often changes a share by 10 to 60% of itself, and typically moves a centre by 0.1 eV, or by 0.3 for an early metal's d and 0.7 for a metal's p."}, "notes": ["Our DFT code projects the states on free atoms' orbitals, made orthogonal by Löwdin's method, and our own script averages over energy, so counts and shares are approximate.", "A shell's centre is the mean energy of the middle 80% of its filled states, over all its element's atoms, and its marks are the means around their 10% and 90% points. Its count includes its share of the bonds, so a formally empty shell has one too.", "Energies are from the Fermi level, and states are counted down to −12 eV, or −17 for As 4s and As 4p. A shell may have gaps between its marks, so its centre is a mean and needn't be a level. Weight in a distant band can pull a mark far out, and the centre too.", "Densities of states are of both spins, and are converged to about 5%, except beside narrow peaks and in dips. Those at the Fermi level are averaged over about 0.1 eV, so beside a steep edge they take in its tail.", "The rest of the states lies in shells that aren't named, such as most elements' outer s, or in no orbital, as between the atoms. Most metals' empty p shells aren't projected on, so their neighbours' counts and shares take in part of that weight.", "The empty d shell of Sr is projected on for the shares, and not for the counts.", "The d shell of Sr is wide enough to take in part of the neighbours' states, so its weight at the Fermi level can be too high."], "structure": {"cell": {"a": 4.207, "c": 7.82}, "sites": [["Sr", "1a", 0, 0, 0], ["Cu", "4i", 0, 0.5, 0.3295], ["As", "1b", 0, 0, 0.5], ["As", "2h", 0.5, 0.5, 0.166]], "relaxed_in": "r²SCAN", "starting_structure": "a calculated one from the Alexandria database"}, "values": {"filled_shells": {"Cu 3d": {"electrons_per_atom": 9.7, "centre_eV": -3.18, "lower_mark_eV": -4.5, "upper_mark_eV": -2.0}, "As 4s": {"electrons_per_atom": 1.7, "centre_eV": -11.78, "lower_mark_eV": -13.0, "upper_mark_eV": -6.0}, "As 4p": {"electrons_per_atom": 4.2, "centre_eV": -3.97, "lower_mark_eV": -6.3, "upper_mark_eV": -0.9}}, "states_at_the_fermi_level_per_eV_per_atom": 0.31, "mean_states_per_eV_per_atom_in_ranges_from_the_fermi_level": {"−1.5 to 0 eV": 0.4, "−0.3 to 0 eV": 0.28, "0 to 0.3 eV": 0.26, "0 to 1.5 eV": 0.24}, "shares_at_the_fermi_level_percent": {"As 4p": 57, "Cu 3d": 28, "Sr 4d": 5, "As 4s": 3, "the rest": 7}, "states_at_the_fermi_level_per_eV_per_atom_of_its_element": {"Sr 4d": 0.12, "Cu 3d": 0.17, "As 4s": 0.024, "As 4p": 0.47}}, "ground_state": {"method": "r²SCAN", "program": "our DFT code", "energy_above_hull_meV_per_atom": 14, "magnetic_order": "none"}, "notes_on_the_results": {"notes": ["Within 1.5 eV of the Fermi level the density of states, per eV and atom and averaged over about 0.1 eV, is highest (0.65) at the lower end of that range. Within 1.5 eV of the Fermi level it is lowest (0.17) at +0.50 eV."]}, "run_times": {"this_property": ["Our DFT code, r²SCAN single point with density of states, 2 runs (8 atoms, 405 k-points, 2,304-point k-mesh for the density of states): 14 to 17 s each on 16 vCPUs (AMD EPYC).", "Of these, the runs added for the analysis of the shells (methods run: r²SCAN) used 3.7 vCPU-minutes.", "Of these, the runs added for the analysis of the Fermi level (methods run: r²SCAN) used 4.5 vCPU-minutes.", "A calculation may also rest on runs that weren't added for it."]}}